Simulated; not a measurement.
{"formula": "FeGe2", "space_group": "Fm-3m", "property": "plasma frequency and Fermi velocity", "method": {"name": "r²SCAN", "program": "The DFT code and BoltzTraP2 26.3.1", "known_error": "In our tests on 28 metals, its plasma frequencies missed the measured ones by 13% in the median and were mostly too high, most of all in the magnets Fe and FeSn, at 1.7 and 2.6 times the measured."}, "notes": ["BoltzTraP2 interpolated the bands from 1305 irreducible k-points. The sums over the Fermi surface are at 300 K, without spin–orbit coupling, averaged over magnetic domains. The plasma frequency is Drude's, unscreened. All electrons are taken to have one mean free path λ, which isn't calculated. Correlations that make electrons heavier are left out.", "These are the figures of the magnetic order that is given, and can change much with that order.", "The remaining notes are on the crystal's structure and ground state.", "r²SCAN puts the magnetic metals Cr, Fe and Co too low in energy beside many of their compounds, so one that has been made can seem unstable, most of all where that element is among its competing phases.", "r²SCAN can give a metal moments that are too large, or that the real one lacks, and can choose the wrong order."], "caution": "The crystal's structure or ground state is in some doubt; see the notes after the results.", "values": {"plasma_frequency_eV": 3.42, "rms_fermi_velocity_1e5_m_per_s": 3.74, "resistivity_times_mean_free_path_1e-16_ohm_m2": 17.3}, "structure": {"cell": {"a": 5.78}, "sites": [["Fe", "4a", 0, 0, 0], ["Ge", "8c", 0.25, 0.25, 0.25]], "relaxed_in": "r²SCAN", "starting_structure": "a guess, made by putting other elements into a known structure and scaling its cell"}, "ground_state": {"method": "r²SCAN", "program": "dft", "energy_above_hull_meV_per_atom": 244, "magnetic_order": "antiferromagnetic"}, "notes_on_the_results": {"notes": ["On their own k-mesh, these sums have 0.52 states per eV and atom at the Fermi level.", "The remaining notes are on the crystal's structure and ground state.", "Another structure of this formula, one from the Materials Project in space group I4/mcm, lies 115 meV per atom below the crystal.", "In its magnetic order, a distortion strains the crystal by up to 0.8%, which is averaged out in the structure that is given."]}, "run_times": {"this_property": ["r²SCAN single point with band energies (6 atoms, 864 k-points, bands at 84 k-points, spin-polarised): 19 s on 4 vCPUs (AMD EPYC).", "r²SCAN single point with band energies, 7 runs (6 atoms, 864 k-points, spin-polarised): from 11 s (bands at 205 k-points) to 31 s (bands at 652 k-points) on 16 vCPUs (AMD EPYC), summing to 1.9 min.", "BoltzTraP2, band interpolation and Boltzmann transport, 4 runs (6 atoms, 10 bands): from 5 s (84 irreducible k-points) to 15 s (1,305 irreducible k-points) on 4 vCPUs (AMD EPYC), summing to 32 s.", "Together these used 35 vCPU-minutes."]}}